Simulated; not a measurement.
{"formula": "VCoRu2", "space_group": "P4/mmm", "property": "magnetic ground state among collinear orders", "method": {"name": "r²SCAN", "program": "dft", "known_error": "On metals of V to Ni other than oxides and halides in our tests, it told rightly whether a magnet has a net moment or is an antiferromagnet in 82 of 96, made strong magnets' net moments 14% too large on average, and gave moments to 13 of 22 that have no magnetic order. Its competing phases and elements may have used any of our builds. Put on one zero, their energies agreed within 0.13 meV per atom in nine of ten, but about one magnetic run in fifty ended in another state."}, "notes": ["The moments are spins alone, and a site's is that within a sphere whose radius is about 0.4 of its atom's shortest bond.", "r²SCAN puts the magnetic metals Cr, Fe and Co too low in energy beside many of their compounds, so one that has been made can seem unstable, most of all where that element is among its competing phases.", "Plain r²SCAN's moments in the antiferromagnetic metals that we tested were about right where the measured ones are large, but 1 to 2 μB too high where those are about 2 μB or less. Plain r²SCAN also gives moments, small or large, to many metals that have no magnetic order."], "caution": "Some of these results are doubtful; see the notes after them.", "values": {"magnetic_order": "antiferromagnetic", "kind_of_order_is_decided_in_this_method": true, "net_moment_μB_per_formula_unit": 0.0, "site_moments_μB": {"Co": [1.34, -1.34], "Ru": [0.07, -0.07, 0.0]}, "list_of_orders": [{"order": "the ground state's order (spins opposed in none of the Co–Co pairs at 3.57 Å and half at 3.77 Å)", "energy_meV_per_magnetic_atom": -1.0}, {"order": "parallel spins on Co with V opposed", "energy_meV_per_magnetic_atom": 0}, {"order": "spins opposed in all of the Co–Co pairs at 3.57 Å and none at 3.77 Å", "energy_meV_per_magnetic_atom": 1.0}, {"order": "spins opposed in none of the Co–Co pairs at 3.57 Å and 1/4 at 3.77 Å", "energy_meV_per_magnetic_atom": 13.1}]}, "structure": {"cell": {"a": 3.746, "c": 3.604}, "sites": [["V", "1a", 0, 0, 0], ["Co", "1c", 0.5, 0.5, 0], ["Ru", "2e", 0, 0.5, 0.5]], "relaxed_in": "r²SCAN", "starting_structure": "a calculated one from the Alexandria database"}, "ground_state": {"method": "r²SCAN", "program": "dft", "energy_above_hull_meV_per_atom": 117}, "notes_on_the_results": {"notes": ["By their coarse meshes of k-points, the list's energies can be several meV off.", "Another structure of this formula, one built by analogy in space group Fm-3m, lies 20 meV per atom below the crystal.", "Spins are parallel out to 3.60 Å, and opposed in half of the Co–Co pairs at 3.75 Å and in half at 5.20 Å. The spins form alternating (100) layers, 3.7 Å apart.", "This is the lowest state found from 11 collinear starts. The list's distances and energies, per Co, are from rougher runs with fewer k-points, on the structure relaxed from parallel spins. With the two compared states relaxed and with the full k-points, this state lies 7.9 meV per Co below the state whose large Co spins are parallel. The list leaves out further states, from +15.8 up.", "In its magnetic order, a distortion strains the crystal by up to 0.6%, which is averaged out in the structure that is given."]}}